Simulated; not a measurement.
{"formula": "NiSnO3", "space_group": "R3c", "property": "infrared spectrum", "method": {"name": "r²SCAN+U (U = 2.4 eV on Ni), from the harmonic vibrations at Γ and the Born charges, with those charges from Berry phases, and with the electronic permittivity in HSE06", "program": "dft", "known_error": "In our tests of r²SCAN on 200 measured infrared and Raman lines of 41 crystals, half of the frequencies were within 1.6% and nine in ten within 7%, soft ones worst, but no intensity was compared with a measurement; none of those tests was on a magnet."}, "notes": ["By symmetry, the optical modes are 4A1 + 9E, seen in both Raman and infrared spectra; and 5A2, seen in neither.", "The lines are at their harmonic, transverse frequencies. Stability away from Γ wasn't calculated. Intensities are areas, averaged over directions and for a mole of the formula as it's written. A relative one has the largest as 100, and is null where symmetry forbids the line. Brackets give the direction of the field that is absorbed. Only the main shares of the kinetic energy are given. A line with no motion named may still stretch bonds.", "The values leave out spin–orbit coupling.", "The remaining notes are on the crystal's structure and ground state.", "In our tests on oxides of divalent Mn or Ni, the gap in r²SCAN with a U was mostly too narrow, by up to 1.8 eV.", "r²SCAN+U can choose the wrong magnetic order, or give one to a crystal that really has none."], "caution": "Some of these results are doubtful; see the notes after them.", "structure": {"cell": {"a": 5.221, "c": 14.012}, "sites": [["Ni", "6a", 0, 0, 0], ["Sn", "6a", 0, 0, 0.2048], ["O", "18b", 0.0332, 0.3647, 0.2691]], "relaxed_in": "r²SCAN+U (U = 2.4 eV on Ni)", "starting_structure": "a calculated one from the Alexandria database"}, "values": {"infrared_active_lines": 13, "strongest_line_cm-1": 414, "its_intensity_km_per_mol": 751, "total_intensity_km_per_mol": 3132, "highest_polar_longitudinal_frequency_cm-1": 700, "lines": [{"frequency_cm-1": 170, "symmetry": "A2", "relative_intensity": null, "raman_active": false, "kinetic_energy": "Sn 50%, Ni 47%"}, {"frequency_cm-1": 203, "symmetry": "E (⊥ c)", "relative_intensity": 3, "raman_active": true, "kinetic_energy": "Sn 72%, Ni 24%"}, {"frequency_cm-1": 211, "symmetry": "A1 (∥ c)", "relative_intensity": 5, "raman_active": true, "kinetic_energy": "Ni 53%, Sn 40%"}, {"frequency_cm-1": 227, "symmetry": "E (⊥ c)", "relative_intensity": 2, "raman_active": true, "kinetic_energy": "Ni 74%, Sn 21%"}, {"frequency_cm-1": 270, "symmetry": "E (⊥ c)", "relative_intensity": 0, "raman_active": true, "kinetic_energy": "Ni 56%, Sn 33%"}, {"frequency_cm-1": 301, "symmetry": "A2", "relative_intensity": null, "raman_active": false, "kinetic_energy": "Ni 52%, Sn 47%"}, {"frequency_cm-1": 307, "symmetry": "E (⊥ c)", "relative_intensity": 9, "raman_active": true, "kinetic_energy": "O 93%"}, {"frequency_cm-1": 310, "symmetry": "A1 (∥ c)", "relative_intensity": 70, "raman_active": true, "kinetic_energy": "O 79%, Ni 17%", "motion": "stretches Ni–O"}, {"frequency_cm-1": 339, "symmetry": "E (⊥ c)", "relative_intensity": 37, "raman_active": true, "kinetic_energy": "O 90%", "motion": "stretches Ni–O"}, {"frequency_cm-1": 414, "symmetry": "E (⊥ c)", "relative_intensity": 100, "raman_active": true, "kinetic_energy": "O 89%", "motion": "stretches Ni–O"}, {"frequency_cm-1": 415, "symmetry": "A2", "relative_intensity": null, "raman_active": false, "kinetic_energy": "O 97%"}, {"frequency_cm-1": 448, "symmetry": "A1 (∥ c)", "relative_intensity": 24, "raman_active": true, "kinetic_energy": "O 96%", "motion": "stretches Ni–O"}, {"frequency_cm-1": 463, "symmetry": "E (⊥ c)", "relative_intensity": 64, "raman_active": true, "kinetic_energy": "O 95%", "motion": "stretches Ni–O"}, {"frequency_cm-1": 536, "symmetry": "E (⊥ c)", "relative_intensity": 23, "raman_active": true, "kinetic_energy": "O 96%", "motion": "stretches Sn–O"}, {"frequency_cm-1": 538, "symmetry": "A2", "relative_intensity": null, "raman_active": false, "kinetic_energy": "O 100%", "motion": "stretches Ni–O"}, {"frequency_cm-1": 591, "symmetry": "A1 (∥ c)", "relative_intensity": 42, "raman_active": true, "kinetic_energy": "O 96%", "motion": "stretches Sn–O"}, {"frequency_cm-1": 641, "symmetry": "E (⊥ c)", "relative_intensity": 37, "raman_active": true, "kinetic_energy": "O 96%", "motion": "stretches Sn–O"}, {"frequency_cm-1": 691, "symmetry": "A2", "relative_intensity": null, "raman_active": false, "kinetic_energy": "O 100%", "motion": "stretches Sn–O"}]}, "ground_state": {"method": "r²SCAN+U", "program": "dft", "energy_above_hull_meV_per_atom": 22, "magnetic_order": "antiferromagnetic"}, "notes_on_the_results": {"notes": ["The field's k-mesh was a little too coarse. So HSE06's response is corrected by half of the change that PBEsol+U shows from that mesh to a converged one, since HSE06's electronic permittivity changed by about that share in our tests. Uncorrected, the mean electronic permittivity is 4.26. In our tests HSE06's electronic permittivity was 5% below the measured one in MnO, and 7 to 25% below PBEsol+U's in four oxides.", "The Born charges, as means over directions and each element's atoms, are 2.01 for Ni, 4.23 for Sn and −2.08 for O.", "The remaining notes are on the crystal's structure and ground state.", "Learned potentials relaxed some other structures of this formula and put them higher, and DFT didn't calculate them, so one may still be lower."]}, "run_times": {"this_property": ["r²SCAN+U finite-difference Γ-point phonons with their ground state (10 atoms, 5×5×5 k-mesh, spin-polarised): 5.8 min on 16 vCPUs (AMD EPYC).", "r²SCAN+U single point with Berry-phase polarisation (10 atoms, 6×6×6 k-mesh, spin-polarised): 44 s on 4 vCPUs (AMD EPYC).", "r²SCAN+U single point with Berry-phase polarisation, 10 runs (10 atoms, 6×6×6 k-mesh, spin-polarised): 27 to 47 s each on 16 vCPUs (AMD EPYC), summing to 5.9 min.", "HSE06 single point (10 atoms, 50 k-points, spin-polarised): 15 s on 16 vCPUs (AMD EPYC).", "HSE06 DFPT permittivity and Born charges with their ground state (10 atoms, 50 k-points, spin-polarised): 9.6 min on 16 vCPUs (AMD EPYC).", "PBEsol+U single point, 2 runs (10 atoms, spin-polarised): 7 s (108 k-points) and 10 s (7×7×7 k-mesh) on 4 vCPUs (AMD EPYC).", "PBEsol+U single point with band energies (10 atoms, 7×7×7 k-mesh, bands at 92 k-points, spin-polarised): 11 s on 16 vCPUs (AMD EPYC).", "PBEsol+U single point with band energies, 2 runs (10 atoms, 7×7×7 k-mesh, spin-polarised): 25 s (bands at 30 k-points) and 26 s (bands at 40 k-points) on 4 vCPUs (AMD EPYC).", "PBEsol+U DFPT permittivity and Born charges with their ground state (10 atoms, 50 k-points, spin-polarised): 2.1 min on 4 vCPUs (AMD EPYC).", "PBEsol+U DFPT permittivity and Born charges with their ground state (10 atoms, 5×5×5 k-mesh, 6×6×6 k-mesh for the field's response in a reduced basis, spin-polarised): 2.6 min on 16 vCPUs (AMD EPYC).", "Together these used 6.8 vCPU-hours."]}}